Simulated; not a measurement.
{"property": "adsorption energy", "adsorbate": "TaCl5", "adsorbate_name": "tantalum pentachloride", "adsorbate_formula": "Cl5Ta", "surface": "bare TiN(100)", "series": ["Adsorption of compounds of Ta on bare TiN(100), changing the ligands", "Adsorption of the compounds MCl5 on bare TiN(100), changing the central atom M", "Adsorption of TaCl5 on the metals, nitrides and oxides that meet in selective deposition, changing the surface"], "definition": "The energy of the slab with one adsorbate, less those of the relaxed clean slab and the free adsorbate, so that a negative one means binding. It has no zero-point, thermal or spin–orbit term.", "method": "Plane-wave PAW DFT, with a dipole correction and Gaussian smearing of 0.2 eV, extrapolated to none. r²SCAN+rVV10 relaxed the slabs at a cutoff of 570 eV with a shifted 2×2 mesh, and their energies are single points with a Γ-centred 3×3 mesh. rev-vdW-DF2 and vdW-DF2 each relaxed the lowest structure and its references again, with no search of its own (so a looser form may be lower in it) and with the slab scaled to its own lattice, at 510 eV (570 for vdW-DF2). The free adsorbate is in a box, at Γ with 0.01 eV of smearing. The DFT code's cutoffs are the middle of a smooth edge, and its single points have its search for lower electronic states. The slab's runs have no spin.", "slab": "The slab was cut from the bulk crystal, with 4 atomic layers. The lowest 2 are held at the bulk's places. Its cell has 52 Ti and 52 N, and one adsorbate on one side, which is 0.86 per nm².", "search": "The learned potential PET-MAD with D3 and another learned potential proposed poses from 208 starts and 48 further moves. DFT took a few steps in 5 trials, and went on to relax 1. The search was for the whole molecule, and didn't look for its reactions, whose products may lie much lower. Starts were put in contact, so a barrier may lie between the gas and a structure here.", "known_errors": "Against 5 measured energies of small molecules on RuO₂, IrO₂ and TiN, r²SCAN+rVV10 failed our check. It missed them by 0.47 eV on average (41% of their mean), mostly binding too strongly. The other methods' errors in the energies were 31% in rev-vdW-DF2, 17% in vdW-DF2 and 36% in RPBE. None of those adsorbates had Cl or Ta. Against the RPA on its own structures, on Cu, Ru, Mo and TiN, r²SCAN+rVV10 bound molecules more strongly by 0.42 eV on average (44%, in 38 cases), and atoms and radicals by 0.45 eV (12%, in 17). rev-vdW-DF2 did so by 21% and 13%. In 70 random cases, two searches that were at least as thorough as this one differed by over 0.05 eV in five (by up to 1.2 eV, or about 50%), and in a sixth only one of them found a minimum with the molecule whole. So a lower structure is missed in a few per cent or more. In 25 cases, 1.3 to 2 times the area moved the energy by 0.02 eV on average (1%), and 0.19 at most. On ten metallic faces two more held layers moved CO's and O's energies by 0.06 eV on average (2%), and by 0.13 at most. ", "adsorption_energy_eV": {"r²SCAN+rVV10": -4.63, "rev-vdW-DF2": -4.09, "vdW-DF2": -3.41}, "agreement": "The 3 functionals agree on the sign. They span 1.22 eV, or 26% of r²SCAN+rVV10's value.", "log10_of_the_desorption_rate_per_s": {"about": "Only an estimate, which takes the binding energy for the barrier. Its prefactor of 1e16 per second is assumed, and could be off by two or three powers of ten. Each 0.1 eV of error in the energy is about another, and r²SCAN+rVV10 mostly binds too strongly, so the true rate is probably higher, and may lie outside the range. A reaction may come first.", "150 °C": {"r²SCAN+rVV10": -39, "range_over_the_functionals": [-39, -25]}, "300 °C": {"r²SCAN+rVV10": -25, "range_over_the_functionals": [-25, -14]}}, "in_r²SCAN+rVV10": {"geometry": {"about": "A bond here is a distance within 0.4 Å of the sum of two covalent radii, or 0.3 Å with H.", "binding": "Its Ta is bonded to 1 N of the surface; 4 of its Cl are each bonded to 1 Ti of the surface.", "bonds_to_the_surface": {"adsorbate Ta (which had bonds to 5 Cl) to surface N (which had bonds to 5 Ti)": {"ang": [2.14], "bond_index_ICOBI": [0.64]}, "adsorbate Cl (which had bonds to 1 Ta) to surface Ti (which had 5 N among its neighbours)": {"ang": [2.46, 2.46, 2.46, 2.46], "bond_index_ICOBI": [0.39, 0.39, 0.39, 0.39]}}, "height_of_its_lowest_Ta_over_the_outermost_N_and_Ti_ang": 2.33, "its_most_changed_bonds_free_and_adsorbed_ang": {"Ta–Cl": [[2.267, 2.43], [2.267, 2.43], [2.267, 2.383], [2.319, 2.43]]}, "largest_move_in_the_slab_but_for_H_ang": {"Ti": 0.23}, "shortest_distance_to_its_periodic_images_ang": 6.09}, "parts_of_the_energy_eV": {"straining_the_slab": 1.01, "straining_the_adsorbate": 2.17, "between_its_periodic_images_without_the_slab": 0.0, "joining_the_two_in_those_shapes": -7.81}, "rVV10's_term_within_the_whole_eV": -0.77, "bader_charges_e": {"net_on_the_adsorbate's_atoms": -1.0, "at_its_closest_bonds_before_and_after": {"adsorbate Ta (which had bonds to 5 Cl)": [2.56, 2.22], "surface N (which had bonds to 5 Ti)": [-1.78, -1.92], "adsorbate Cl (which had bonds to 1 Ta)": [-0.5, -0.65], "surface Ti (which had 5 N among its neighbours)": [1.84, 1.85]}}, "dipole_of_the_free_adsorbate_debye": 0.01, "work_function_clean_and_covered_eV": [2.78, 4.75], "d_band_centre_of_the_clean_site_from_the_fermi_level_eV": {"Ti": 0.83}, "vibrations": {"about": "Harmonic and unscaled. The slab is fixed but for atoms bonded to the adsorbate (unless 6.5 or more times as heavy as their partner), so some modes are partly the slab's. The zero-point change is with all of it fixed. The adsorbed list has only modes with over 12% of their kinetic energy on the adsorbate, so it may lack the Ta–N stretching against the surface, in which mostly the slab's lighter atom moves. Modes against the surface are rough, and those under 100 cm⁻¹ aren't listed.", "free_per_cm": [406, 405, 405, 365, 332, 188, 187, 167, 141, 141], "adsorbed_per_cm": [347, 326, 326, 315, 313, 274, 268, 268, 258, 257, 243, 208, 208, 205, 201, 153, 131, 131, 114, 105, 105], "change_of_zero_point_energy_on_adsorption_eV": 0.03}, "structure": {"about": "In Å, from the slab's nearest atom, with z along the outward normal.", "cell_ang": [[10.77, 0.0, 0.0], [0.0, 10.77, 0.0], [0.0, 0.0, 27.0]], "adsorbate": ["Ta 0.00 0.00 2.14", "Cl 2.38 0.47 2.33", "Cl 0.00 0.00 4.52", "Cl -2.38 -0.48 2.33", "Cl 0.47 -2.38 2.33", "Cl -0.48 2.38 2.33"], "nearest_atoms_of_the_slab": ["N 0.00 0.00 0.00", "Ti -2.12 -0.42 -0.12", "Ti -0.42 2.12 -0.12", "Ti 0.42 -2.12 -0.12", "Ti 2.12 0.42 -0.12", "N -4.18 -0.84 -0.19", "N -0.84 4.18 -0.19", "N 0.84 -4.18 -0.19", "N 4.18 0.84 -0.19", "N -2.51 1.67 -0.18", "N -1.67 -2.51 -0.18", "N 1.67 2.51 -0.18", "N 2.51 -1.67 -0.18", "Ti -1.25 -4.56 -0.29", "Ti -4.56 1.25 -0.29", "Ti 1.25 4.56 -0.29", "Ti 4.56 -1.25 -0.29", "Ti -3.74 -2.91 -0.28", "Ti -2.92 3.74 -0.28", "Ti 2.92 -3.74 -0.28", "Ti 3.74 2.92 -0.28"]}}, "as_the_other_functionals_relaxed_it": {"rev-vdW-DF2": {"lattice_longer_by_percent": 0.1, "bond_from_its_Ta_to_N_ang": 2.14}, "vdW-DF2": {"lattice_longer_by_percent": 2.5, "bond_from_its_Ta_to_N_ang": 2.17}}, "orbital_levels_from_the_vacuum_eV": {"about": "An empty level within 1.2 eV of the vacuum is left out.", "r²SCAN+rVV10": {"free_adsorbate": {"highest_filled": -8.12, "lowest_empty": -4.33}}}, "runs_below": "They are those on the slab with its adsorbate, and any that ran out of memory. The references' had like inputs, and are left out with their warnings. The first steps were stopped after six on purpose, which the DFT code can call a failure.", "run_times": ["relaxations with a learned potential, and not DFT (110 atoms): 26 s on one shared H100.", "search for poses with the learned potential PET-MAD-S 1.6.0 and D3 (110 atoms): 1,195 s on 16 vCPUs (AMD EPYC).", "r²SCAN+rVV10 first steps from several poses in the DFT code, 2 runs (110 atoms): 398 to 1,259 s each on 8 vCPUs (AMD EPYC).", "r²SCAN+rVV10 forces at displaced structures, for vibrations, in the DFT code (110 atoms): 9,671 s on 8 vCPUs (Intel Xeon).", "r²SCAN+rVV10 single point (110 atoms): 571 s on 16 vCPUs (AMD EPYC).", "run in the DFT code that needed more memory: 362 s on 8 vCPUs (AMD EPYC).", "rev-vdW-DF2 relaxation (110 atoms): 253 s on 8 vCPUs (AMD EPYC).", "rev-vdW-DF2 single point (110 atoms): 88 s on 16 vCPUs (AMD EPYC).", "vdW-DF2 relaxation (110 atoms): 255 s on 8 vCPUs (AMD EPYC).", "vdW-DF2 single point (110 atoms): 114 s on 16 vCPUs (AMD EPYC)."]}